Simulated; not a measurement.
{"reaction": "[Zr(OiPr)4]2 → 2 Zr(OiPr)4", "what": "Splitting the dimer of tetraisopropoxozirconium, in the gas", "ligands": {"OiPr": "isopropoxo"}, "about": "Each species is calculated as one uncharged molecule in vacuum, in its lowest form found, whatever its form in a real solid, liquid or vapour. Molecules are chosen to fill series, and some have never been made.", "series": ["Splitting the dimer of M(OiPr)4, in the gas", "Splitting the dimer of ZrZ4, in the gas"], "method": {"program": "The DFT code, in Gaussian basis sets, with all electrons and scalar relativity (X2C).", "structures": "Shapes, conformers and spins were searched with the learned potential OrbMol-v2. The lowest few of each spin were then relaxed in PBE0-D3(BJ), which also gave the harmonic vibrations. That used x2c-TZVPPall on C and H, and the energies' basis on other atoms.", "energies": "Single points on those structures, each with a search for lower electronic states, in x2c-TZVPPall (quadruple zeta from K on) with added diffuse functions, and with no counterpoise correction. Open shells are unrestricted, and so is a singlet where that lowers it. Each species has the spin that is lowest in ωB97M-V, which is the main method. ωB97M(2) is a double hybrid.", "thermal_terms": "An ideal gas at 1 bar, of rigid rotors with PBE0-D3(BJ)'s unscaled harmonic vibrations. The entropy of modes under about 100 cm⁻¹ is damped by Grimme's formula. Only one conformer counts, so entropies and free energies of floppy molecules are rough. All the methods share these terms, and the spin–orbit shift.", "charges_and_bond_orders": "Intrinsic charges and spin populations come from the DFT code's own form of intrinsic atomic orbitals, and bond orders are Wiberg–Mayer indices in similar orbitals.", "spin_orbit_coupling": "Its shift is that of self-consistent two-component PBE0, in a triple-zeta basis with spin–orbit core potentials on heavy atoms. A light degenerate radical has its first-order lowering instead, and a free F, Cl or Br atom has its hydride's shift plus that lowering (an atom's from the DFT code's built-in PBE atom)."}, "check_against_measurements": "This reaction counts as unchecked, as the check had too few cases like it. On 20 measured enthalpies of splitting dimers (halides of Li, Na, K, Al, Ga, In, Sn and Fe, and Al2Me6), ωB97M-V is off by a mean of 5 kJ/mol (3.1%), and passes the marks that were set beforehand.", "check_of_the_search": "Of 139 random reactions that were searched again, with 2.5 times the effort and other random starts, 0 of 263 species and 2 of 32 saddles came out over 4 kJ/mol lower. The largest fall in a barrier was 41 kJ/mol (13%). The reaction enthalpies moved by a mean of 0.1 kJ/mol (0.04%). That leaves out 1 whose repeat hadn't ended.", "products_less_reactants": {"enthalpy_at_298_K_kJ_per_mol": {"ωB97M-V": 164.3, "PBE0-D3(BJ)": 145.5, "r²SCAN-D4": 149.3, "ωB97M(2)": 159.8}, "agreement": "The 4 values agree on its sign. They span 19 kJ/mol, or 11% of ωB97M-V's.", "its_parts_kJ_per_mol": {"ωB97M-V electronic energy": 170.5, "spin–orbit shift": 0.0, "PBE0-D3(BJ) zero-point energy": -8.4, "heating to 298 K": 2.3}, "PBE0-D3(BJ)_entropy_at_298_K_J_per_mol_K": 292, "ωB97M-V_Gibbs_energy_at_1_bar_kJ_per_mol": {"298 K": 77, "500 K": 19, "700 K": -38}, "D3(BJ)_dispersion's_part_of_PBE0's_value_kJ_per_mol": 75.5}, "ceilings_on_the_rate": {"method": "A rough ceiling, as no path was searched: the equilibrium constant, times the rate at which the two products would rejoin if every collision of hard spheres 5 Å across did so, and at most kT/h. A barrier to rejoining, a change of spin or the need to line up makes the real rate lower, perhaps by powers of ten. It's the forward rate alone, in the high-pressure limit, so a small molecule at a reactor's pressure can be far slower, and a surface far faster. The rates aren't checked against measurements, and an error of 10 kJ/mol changes one 8-fold at 300 °C. The methods share their entropies, whose error can be tenfold too, and isn't in the spread.", "200 °C": {"log10_of_the_rate_per_s": {"ωB97M-V": 6.3, "PBE0-D3(BJ)": 8.4, "r²SCAN-D4": 7.9, "ωB97M(2)": 6.8}, "spread_across_methods_in_powers_of_ten": 2.1, "in_ωB97M-V": {"set_by": "the products' parting", "ΔH_kJ_per_mol": 162, "log10_of_the_prefactor_of_exp(−ΔH/RT)_per_s": 24.1}}, "300 °C": {"log10_of_the_rate_per_s": {"ωB97M-V": 9.3, "PBE0-D3(BJ)": 11.1, "r²SCAN-D4": 10.7, "ωB97M(2)": 9.8}, "spread_across_methods_in_powers_of_ten": 1.7, "in_ωB97M-V": {"set_by": "the products' parting", "ΔH_kJ_per_mol": 160, "log10_of_the_prefactor_of_exp(−ΔH/RT)_per_s": 24.0}}, "400 °C": {"log10_of_the_rate_per_s": {"ωB97M-V": 11.5, "PBE0-D3(BJ)": 13.0, "r²SCAN-D4": 12.7, "ωB97M(2)": 11.8}, "spread_across_methods_in_powers_of_ten": 1.5, "in_ωB97M-V": {"set_by": "the products' parting", "ΔH_kJ_per_mol": 159, "log10_of_the_prefactor_of_exp(−ΔH/RT)_per_s": 23.8}}}, "species": [{"species": "[Zr(OiPr)4]2", "name": "tetraisopropoxozirconium dimer", "formula": "C24H56O8Zr2", "spin": "singlet", "starts_relaxed": {"by the learned potential": 104, "by DFT, until clearly higher": 4}, "in_PBE0-D3(BJ)": {"bonds_to_the_centre": [{"ligand": "OiPr", "count": 2, "binds": "bridging", "distances_Å": {"Zr–O": [2.102, 2.233]}, "sum_of_those_bonds'_orders": 0.91, "ligand's_intrinsic_charge_e": -0.42}, {"ligand": "OiPr", "count": 4, "distances_Å": {"Zr–O": 1.93}, "bond_order": 0.95, "relaxed_force_constant_N_per_m": 335, "ligand's_intrinsic_charge_e": -0.39}, {"ligand": "OiPr", "count": 2, "distances_Å": {"Zr–O": 1.941}, "bond_order": 0.93, "relaxed_force_constant_N_per_m": 285, "ligand's_intrinsic_charge_e": -0.41}], "angles_degrees": {"O–Zr–O": [70, 89, 93, 99, 101, 113, 119, 122, 163]}, "distance_between_the_centres_Å": 3.553, "bond_order_between_the_centres": 0.0, "centre's_charge_e": {"intrinsic": 1.59, "Bader": 2.67}, "dipole_moment_D": 0.08, "highest_filled_level_eV": -7.22, "orbital_gap_eV": 6.96, "zero_point_energy_kJ_per_mol": 2061.6, "entropy_at_298_K_J_per_mol_K": 1176, "strongest_harmonic_infrared_bands_[cm⁻¹,km/mol]": [[1041, 376], [1197, 662], [1205, 807], [1236, 610], [3129, 587]], "atoms_Å": "Zr 0.000 0.000 0.000; C 1.531 2.838 -1.884; C 1.638 1.430 -2.430; C 0.627 1.126 -3.516; O 1.518 0.485 -1.370; H 0.543 3.008 -1.453; H 2.285 2.991 -1.111; H 1.696 3.570 -2.677; H 2.642 1.309 -2.855; H 0.756 1.805 -4.361; H -0.389 1.234 -3.134; H 0.758 0.104 -3.875; C -1.038 1.785 3.571; C 0.242 1.115 3.108; C 1.411 2.085 3.075; O 0.058 0.553 1.848; H -1.292 2.609 2.901; H -1.863 1.071 3.566; H -0.928 2.181 4.583; H 0.483 0.304 3.811; H 1.193 2.906 2.388; H 1.603 2.503 4.065; H 2.315 1.582 2.731; C -3.459 1.513 -1.573; C -2.185 2.224 -1.151; C -2.437 3.235 -0.048; O -1.240 1.292 -0.736; H -3.887 0.980 -0.722; H -3.248 0.787 -2.361; H -4.199 2.224 -1.946; H -1.784 2.759 -2.026; H -3.143 4.002 -0.374; H -2.848 2.734 0.831; H -1.505 3.723 0.242; C -2.390 -3.570 -0.112; C -2.163 -2.251 -0.825; C -1.964 -2.440 -2.318; O -1.050 -1.609 -0.277; H -1.534 -4.232 -0.263; H -2.511 -3.406 0.960; H -3.284 -4.070 -0.489; H -3.046 -1.614 -0.671; H -2.836 -2.913 -2.776; H -1.800 -1.477 -2.805; H -1.092 -3.072 -2.502; Zr 3.311 -0.797 -1.012; C 1.778 -3.638 0.850; C 1.670 -2.236 1.410; C 2.677 -1.943 2.503; O 1.793 -1.281 0.360; H 2.766 -3.804 0.420; H 1.025 -3.784 0.074; H 1.611 -4.378 1.636; H 0.664 -2.118 1.833; H 2.547 -2.633 3.339; H 3.694 -2.046 2.122; H 2.544 -0.926 2.873; C 4.435 -2.510 -4.572; C 3.120 -1.892 -4.135; C 1.984 -2.897 -4.159; O 3.248 -1.352 -2.858; H 4.696 -3.339 -3.911; H 5.236 -1.770 -4.527; H 4.369 -2.888 -5.594; H 2.875 -1.073 -4.828; H 2.206 -3.727 -3.483; H 1.835 -3.300 -5.163; H 1.053 -2.430 -3.832; C 6.741 -2.275 0.650; C 5.504 -3.004 0.156; C 5.826 -3.981 -0.959; O 4.555 -2.085 -0.276; H 7.194 -1.712 -0.170; H 6.480 -1.573 1.443; H 7.481 -2.977 1.039; H 5.080 -3.570 0.999; H 6.537 -4.739 -0.623; H 6.260 -3.448 -1.809; H 4.919 -4.484 -1.299; C 5.720 2.750 -1.002; C 5.479 1.470 -0.223; C 5.282 1.736 1.259; O 4.358 0.814 -0.738; H 4.871 3.427 -0.886; H 5.841 2.531 -2.063; H 6.619 3.259 -0.647; H 6.355 0.817 -0.345; H 6.160 2.221 1.692; H 5.107 0.800 1.793; H 4.417 2.386 1.411"}}, {"species": "Zr(OiPr)4", "name": "tetraisopropoxozirconium", "formula": "C12H28O4Zr", "spin": "singlet", "starts_relaxed": {"by the learned potential": 48, "by DFT, until clearly higher": 2}, "in_PBE0-D3(BJ)": {"bonds_to_the_centre": [{"ligand": "OiPr", "count": 4, "distances_Å": {"Zr–O": 1.925}, "bond_order": 0.96, "relaxed_force_constant_N_per_m": 365, "ligand's_intrinsic_charge_e": -0.4}], "angles_degrees": {"O–Zr–O": [109, 110]}, "centre's_charge_e": {"intrinsic": 1.58, "Bader": 2.64}, "dipole_moment_D": 0.3, "highest_filled_level_eV": -7.37, "orbital_gap_eV": 7.09, "zero_point_energy_kJ_per_mol": 1026.6, "entropy_at_298_K_J_per_mol_K": 734, "strongest_harmonic_infrared_bands_[cm⁻¹,km/mol]": [[561, 245], [1048, 629], [1181, 274], [1203, 1596], [3125, 256]], "atoms_Å": "Zr 0.000 0.000 0.000; C -1.900 3.498 -0.674; C -1.552 2.406 -1.668; C -2.788 1.805 -2.311; O -0.813 1.406 -1.033; H -2.528 3.093 0.123; H -2.440 4.312 -1.161; H -0.994 3.905 -0.222; H -0.922 2.839 -2.457; H -3.352 2.564 -2.856; H -2.509 1.013 -3.007; H -3.437 1.375 -1.545; C 4.011 -0.273 0.479; C 3.213 -0.122 -0.803; C 3.539 1.171 -1.526; O 1.848 -0.177 -0.520; H 3.752 -1.206 0.982; H 5.083 -0.277 0.273; H 3.791 0.555 1.157; H 3.454 -0.964 -1.466; H 4.594 1.208 -1.804; H 2.938 1.264 -2.432; H 3.321 2.026 -0.881; C -2.673 -2.506 -1.709; C -1.609 -2.823 -0.675; C -0.616 -3.854 -1.178; O -0.938 -1.655 -0.312; H -2.209 -2.116 -2.618; H -3.244 -3.400 -1.969; H -3.364 -1.753 -1.327; H -2.102 -3.222 0.223; H -0.115 -3.485 -2.076; H 0.143 -4.053 -0.420; H -1.117 -4.793 -1.421; C -1.173 2.057 3.278; C -0.121 0.969 3.166; C 1.261 1.472 3.538; O -0.106 0.455 1.869; H -2.154 1.669 2.999; H -0.928 2.885 2.608; H -1.230 2.442 4.298; H -0.391 0.151 3.849; H 1.549 2.295 2.879; H 1.283 1.831 4.569; H 1.998 0.674 3.432"}}], "notes_on_the_results": {"remarks": ["The dimer is bridged by 2 OiPr."]}, "run_times": ["search over shapes, conformers and spins, with the learned potential OrbMol-v2, 2 runs (45 to 90 atoms): 540 to 6,051 s each on 4 vCPUs (AMD EPYC).", "PBE0-D3(BJ) relaxations and vibrations, in the DFT code (90 atoms): 330 s on one H200.", "single points in four functionals, with PBE0's charges and bond orders, in the DFT code (90 atoms): 85 s on one H200.", "PBE0-D3(BJ) relaxations and vibrations, in the DFT code (45 atoms): 1,026 s on 16 vCPUs (AMD EPYC).", "single points in four functionals, with PBE0's charges and bond orders, in the DFT code (45 atoms): 390 s on 16 vCPUs (AMD EPYC).", "PBE0 single points without and with spin–orbit coupling, in the DFT code (90 atoms): 155 s on 32 vCPUs (Intel Xeon).", "PBE0 single points without and with spin–orbit coupling, in the DFT code (45 atoms): 58 s on 16 vCPUs (AMD EPYC)."]}